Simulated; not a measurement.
{"step": "Al(CH3CH(CH2)CH3)(EtCp)* → Al(EtCp)* + CH3CH(CH2)CH3*", "abbreviations": {"CH3CH(CH2)CH3": "isobutyl, C4H9", "EtCp": "ethylcyclopentadienyl, C7H9"}, "face": "NiAl(100)", "about": "Part of a network of reactions for the thermal atomic layer deposition of NiAl on itself. The slab was cut from the crystal at rev-vdW-DF2's lattice (a = 2.881 Å), and is 8.6 Å thick, with its lowest 57% of atoms held and Al outermost. In rev-vdW-DF2 its surface energy is 26% above that of the lowest face that was tried, (110), at chemical potentials midway between those of the film's equilibria with its two neighbouring solids. In rev-vdW-DF2's tests of this slab with Cl, CO and an adatom, a finer k-mesh than the energies' moved an energy of adsorption by up to 0.02 eV (1.4%), a wider cell (where the site was the same) by 0.007 eV (0.4%), and more held layers by 0.03 eV (1.9%), where the percentages are of those energies' mean size.", "method": "Plane-wave PAW DFT in our DFT code. rev-vdW-DF2 made the structures and vibrations, from starts that learned potentials proposed, and r²SCAN+rVV10, optB88-vdW and RPBE are single points on those structures. optB88-vdW is close kin to rev-vdW-DF2, so their agreement shows little, and RPBE has no dispersion, so it binds large fragments too weakly. A star marks what is adsorbed. Each fragment is alone in its cell on a clean face, where a film that grows is crowded and rough. Energies are electronic, with no zero-point energy unless they say so. The slab is Al72Ni54, with its lowest 72 atoms held, in a cell of 1.49 nm² by 27.5 Å, with a dipole correction. Its k-mesh is 2×2 shifted for structures and 3×3 shifted for energies, which are extrapolated from a Gaussian smearing of 0.2 eV. Each energy had a search for lower electronic states. rev-vdW-DF2's also tested for a magnet, and the other methods have spin only where it found one. Wavenumbers are with the slab held still, so by the reduced mass the stretch of a bond to one of its atoms is too low, by up to about half where that atom is much the lighter. Reactants and products are each at their lowest found, and apart, from runs that aren't among those timed here. Atoms count as bonded within 1.22 times the sum of their covalent radii plus 0.1 Å, and hollows of different stacking aren't told apart.", "search": "The learned potential PET-MAD began 18 scans and 40 guesses with the bonds half made, and refined the lowest, which it also tried at 24 other places. Another learned potential climbed from 32 copies of the lowest tops. DFT tried 3 of the lowest paths, and a lower one may exist. Moves between sites and conformers are taken to be faster than the step. One calculator jumped between all these structures, which is the likely cause of any warning on its trajectory's energy.", "known_errors": ["Against 15 barriers of small molecules on Ru, Rh, Ir and NiAl, derived from measurements (three are those of functionals that match molecular beams, one of them RPBE), the mean absolute error was 0.41 eV (46% of the mean size) in rev-vdW-DF2, 0.50 (55%) in r²SCAN+rVV10, 0.35 (39%) in optB88-vdW and 0.16 (18%) in RPBE. On average rev-vdW-DF2 put the 7 from the gas 0.56 eV (77%) too low, the 5 splittings on the surface 0.29 eV (31%) too low and the 3 recombinations 0.28 eV (22%) too high. In rev-vdW-DF2, 29 differences between them of over 0.2 eV (0.87 on average) were 58% off, and 86% had the right sign. So rev-vdW-DF2 missed our pass mark (0.2 eV and 25%, with differences under 50% off and 85% right in sign). RPBE met it. Trends between faces are barely tested. No measured case had a halogen, a precursor or a large ligand, or was on Mo or a silicide.", "In all 26 whole reactions that were checked against tabulated enthalpies (of metal halides, carbonyls and RuO₄), all four methods put the way from the gaseous precursor to the film too far uphill, by a mean 1.6 to 1.9 eV a molecule (47% to 57% of the mean size). Their spread doesn't show this error, and how it's shared among the steps is unknown.", "A random 162 steps were searched again on PET-MAD alone, about three times as hard and from another seed. In rev-vdW-DF2 its top was over 0.1 eV lower (about 14% of a typical barrier) in 24, and that much higher in 11. Only 10 of the lower ones were converged saddles that lead to the products, and those were at most 0.5 eV lower.", "As a test of the program alone, VASP made r²SCAN+rVV10 single points on the same structures for 1099 steps of smaller fragments without spin. Its barriers differed from our DFT code's by a mean 0.004 eV (0.6% of their mean size), and by at most 0.03."], "outcome": "The top is a saddle that was converged on DFT's forces, with a negative curvature along its mode. DFT relaxations from its two sides gave the structures before and after it. Those could stop at 0.05 eV/Å, so either may be a shelf and no true minimum.", "top_above_the_reactants_eV": {"rev-vdW-DF2": 0.62, "r²SCAN+rVV10": 0.49, "optB88-vdW": 0.7, "RPBE": 0.88, "range": "0.39 eV, 58% of their mean size (0.21 eV without RPBE)"}, "reaction_energy_eV": {"rev-vdW-DF2": -0.34, "r²SCAN+rVV10": -0.38, "optB88-vdW": -0.31, "RPBE": -0.19, "range": "0.19 eV, 62% of their mean size (0.07 eV without RPBE)", "signs": "agree"}, "rates": {"about": "By transition-state theory, at kT/h over the highest in free energy of the top and the two sides, with no tunnelling, diffusion or count of equivalent paths. Where two fragments meet, a constant is per site, and is to be multiplied by both coverages. The adsorbate's atoms vibrate harmonically on a rigid slab, with imaginary modes and those under 50 cm⁻¹ raised to that, which understates the entropy of what is loosely bound.", "°C": [200, 300, 400], "forward": {"rev-vdW-DF2_zero_point_change_to_the_top_eV": -0.03, "rev-vdW-DF2_prefactor_over_the_top_at_300_°C_per_s": "2.0e+12", "log10_rate_constant_per_s": {"rev-vdW-DF2": [6.0, 7.1, 7.9], "r²SCAN+rVV10": [7.3, 8.2, 8.8], "optB88-vdW": [5.1, 6.4, 7.3], "RPBE": [3.2, 4.8, 5.9], "range": [4.1, 3.4, 2.9], "range_without_RPBE": [2.2, 1.8, 1.5]}}, "backward": {"rev-vdW-DF2_zero_point_change_to_the_top_eV": -0.02, "rev-vdW-DF2_prefactor_over_the_top_at_300_°C_per_s": "2.9e+12", "log10_rate_constant_per_s": {"rev-vdW-DF2": [2.3, 4.1, 5.4], "r²SCAN+rVV10": [3.3, 4.9, 6.0], "optB88-vdW": [1.8, 3.7, 5.0], "RPBE": [1.3, 3.2, 4.6], "range": [2.0, 1.7, 1.4], "range_without_RPBE": [1.5, 1.2, 1.0]}}}, "in_rev-vdW-DF2": {"apart": {"Al(CH3CH(CH2)CH3)(EtCp)*": "Al to 2 Al; C to 1 Al (×4)", "Al(EtCp)*": "Al to 4 Al; C to 1 Al (×4)", "CH3CH(CH2)CH3*": "C to 1 Al"}, "along_the_path": {"before": {"eV_against_the_top_on_the_structures_mesh": -0.51, "parting_Al1–C2_Å": 2.17, "bonded": "Al to 4 Al; C to 1 Al (×5)"}, "top": {"eV_against_the_top_on_the_structures_mesh": 0.0, "parting_Al1–C2_Å": 3.59, "bonded": "Al to 4 Al and 1 Ni; C to 2 Al; H to 1 Al; C to 1 Al (×4)"}, "after": {"eV_against_the_top_on_the_structures_mesh": -0.88, "parting_Al1–C2_Å": 4.51, "bonded": "Al to 4 Al; C to 1 Al (×5)"}}, "at_the_top": {"bonds_to_the_slab_Å": {"Al1–Al(s)": [2.48, 2.73, 2.8, 2.99], "Al1–Ni(s)": [2.78], "C2–Al(s)": [2.23, 2.27], "H3–Al(s)": [2.0], "C22–Al(s)": [2.06], "C23–Al(s)": [2.05], "C25–Al(s)": [2.11], "C29–Al(s)": [2.06]}, "own_bonds_Å": {"C2–C5": 1.54, "C5–C7": 1.53, "C5–C11": 1.53, "C15–C19": 1.53, "C19–C22": 1.54, "C22–C23": 1.57, "Al1–C25": 2.47, "C23–C25": 1.57, "Al1–C27": 1.97, "C25–C27": 1.54, "C22–C29": 1.56, "C27–C29": 1.53}, "bader_charge_e": -3.33, "bader_charges_e": {"Al1": 0.68, "C2": -0.77, "C5": 0.07, "C7": 0.01, "C11": 0.02, "C15": 0.02, "C19": 0.06, "C22": -0.57, "C23": -0.62, "C25": -0.66, "C27": -0.62, "C29": -0.59}, "work_function_eV": {"clean": 4.24, "with_it": 3.91}, "d_band_centre_of_the_bonded_atoms_when_clean_eV": -1.97, "largest_move_of_a_slab_atom_Å": 0.35, "wavenumbers_cm-1": "47i 55 58 83 87 110 143 150 156 163 166 186 225 236 238 269 281 298 315 370 378 381 420 426 511 532 541 647 668 707 742 786 807 826 853 874 893 901 921 927 939 943 966 975 977 1026 1043 1050 1056 1090 1135 1139 1153 1155 1168 1185 1219 1249 1282 1289 1293 1342 1343 1356 1365 1408 1424 1425 1430 1432 1444 1447 2594 2752 2849 2864 2882 2903 2909 2910 2920 2927 2936 2957 2958 2963 2980 2993 2996 2999", "structure_Å": "Al1 0.00 0.00 1.71; C2 -3.19 1.64 1.87; H3 -3.61 2.69 1.88; H4 -2.20 1.87 2.30; C5 -4.05 0.82 2.84; H6 -4.81 0.26 2.25; C7 -3.21 -0.22 3.59; H8 -2.44 0.28 4.21; H9 -2.70 -0.90 2.89; H10 -3.84 -0.83 4.25; C11 -4.83 1.71 3.81; H12 -4.14 2.30 4.44; H13 -5.47 1.12 4.48; H14 -5.47 2.42 3.27; C15 3.49 5.16 3.27; H16 4.36 4.49 3.21; H17 3.56 5.72 4.22; H18 3.58 5.90 2.46; C19 2.17 4.40 3.17; H20 2.06 3.76 4.07; H21 1.34 5.13 3.21; C22 1.99 3.52 1.93; C23 3.04 2.35 1.86; H24 3.74 2.43 2.71; C25 2.22 1.02 2.04; H26 2.77 0.25 2.61; C27 0.90 1.45 2.70; H28 0.92 1.48 3.80; C29 0.61 2.78 2.00; H30 -0.15 3.39 2.52; Ni(s) -0.10 0.33 -1.05; Al(s) 2.11 0.40 0.03; Al(s) -2.27 0.50 0.13; Al(s) 0.01 -1.92 0.14; Al(s) 0.00 2.49 0.05; Al(s) -4.04 2.39 -0.05; Al(s) 2.06 4.44 0.09; Al(s) 4.06 2.41 0.09"}}, "notes": ["Whatever has over nine atoms other than H is in a wider cell than the rest. Each energy is taken against its own cell's clean slab."], "doubts": ["Some of these results are doubtful; see the notes after them."], "notes_on_the_results": {"doubts": ["Al(CH3CH(CH2)CH3)(EtCp)* has a ring that lies on the slab, and holds its Al by only one carbon, so it's well on the way to splitting.", "Al(EtCp)* has a ring that lies on the slab, and holds its Al by only one carbon, so it's well on the way to splitting."]}, "run_times": ["a search for a fragment's poses with the learned potential PET-MAD (156 atoms): 1,631 s on 16 vCPUs (AMD EPYC).", "a search for a step's saddles with the learned potential PET-MAD (156 atoms): 4,084 s on 16 vCPUs (AMD EPYC).", "rev-vdW-DF2 search for a saddle and its ends in our DFT code, with the learned potential PET-MAD choosing the steps, 2 runs (156 atoms): 1,607 to 2,060 s each on 16 vCPUs (AMD EPYC, Intel Xeon).", "rev-vdW-DF2 relaxation of a slab in our DFT code (126 atoms): 69 s on 16 vCPUs (Intel Xeon).", "rev-vdW-DF2 single point on a slab in our DFT code, with a search for lower electronic states, 3 runs (126 to 156 atoms): 41 to 1,291 s each on 16 vCPUs (AMD EPYC, Intel Xeon).", "r²SCAN+rVV10 single point on a slab in our DFT code, with a search for lower electronic states, 2 runs (126 to 156 atoms): 311 to 456 s each on 16 vCPUs (Intel Xeon).", "optB88-vdW single point on a slab in our DFT code, with a search for lower electronic states, 2 runs (126 to 156 atoms): 114 to 259 s each on 16 vCPUs (Intel Xeon).", "RPBE single point on a slab in our DFT code, with a search for lower electronic states, 2 runs (126 to 156 atoms): 110 to 196 s each on 16 vCPUs (AMD EPYC, Intel Xeon).", "searches for saddles and their ends with a learned potential, and not DFT (156 atoms): 40 s on one shared H100.", "rev-vdW-DF2 force constants of an adsorbate by finite differences in our DFT code, 5 runs (156 atoms): 896 to 3,149 s each on 16 vCPUs (AMD EPYC, Intel Xeon)."]}